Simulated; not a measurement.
{"formula": "LaNi3Si2", "space_group": "P6_3/mmc", "property": "orbital make-up of the electronic states", "method": {"name": "r²SCAN, with Löwdin's projections of the states", "program": "our DFT code", "known_error": "In our tests on 61 crystals, our DFT code and VASP agreed within 0.05 eV on a centre and 1 point on a share nine times in ten, but another choice of orbitals often changes a share by 10 to 60% of itself, and typically moves a centre by 0.1 eV, or by 0.3 for an early metal's d and 0.7 for a metal's p."}, "notes": ["Our DFT code projects the states on free atoms' orbitals, made orthogonal by Löwdin's method, and our own script averages over energy, so counts and shares are approximate.", "A shell's centre is the mean energy of the middle 80% of its filled states, over all its element's atoms, and its marks are the means around their 10% and 90% points. Its count includes its share of the bonds, so a formally empty shell has one too.", "Energies are from the Fermi level, and states are counted down to −12 eV, or −17 for La 5d and Si 3p. A shell may have gaps between its marks, so its centre is a mean and needn't be a level. Weight in a distant band can pull a mark far out, and the centre too.", "Densities of states are of both spins, and are converged to about 5%, except beside narrow peaks and in dips. Those at the Fermi level are averaged over about 0.1 eV, so beside a steep edge they take in its tail.", "The rest of the states lies in shells that aren't named, such as most elements' outer s, or in no orbital, as between the atoms. Most metals' empty p shells aren't projected on, so their neighbours' counts and shares take in part of that weight.", "The d shell of La is wide enough to take in part of the neighbours' states, so its weight in the filled states and at the Fermi level can be too high.", "The f shell of La is empty in the free atom, so its count is mixed in from other states, and its weight in the filled states and at the Fermi level depends much on the projection."], "structure": {"cell": {"a": 3.947, "c": 13.699}, "sites": [["La", "2b", 0, 0, 0.25], ["Ni", "2a", 0, 0, 0], ["Ni", "4f", "1/3", "2/3", 0.0755], ["Si", "4f", "1/3", "2/3", 0.5928]], "relaxed_in": "r²SCAN", "starting_structure": "a calculated one from the Alexandria database"}, "values": {"filled_shells": {"La 5d": {"electrons_per_atom": 2.3, "centre_eV": -2.3, "lower_mark_eV": -7.0, "upper_mark_eV": -0.2}, "La 4f": {"electrons_per_atom": 0.2, "centre_eV": -1.75, "lower_mark_eV": -4.8, "upper_mark_eV": -0.2}, "Ni 3d": {"electrons_per_atom": 8.9, "centre_eV": -2.17, "lower_mark_eV": -4.0, "upper_mark_eV": -0.9}, "Si 3p": {"electrons_per_atom": 3.1, "centre_eV": -3.57, "lower_mark_eV": -6.7, "upper_mark_eV": -0.9}}, "states_at_the_fermi_level_per_eV_per_atom": 0.6, "mean_states_per_eV_per_atom_in_ranges_from_the_fermi_level": {"−1.5 to 0 eV": 1.18, "−0.3 to 0 eV": 0.71, "0 to 0.3 eV": 0.52, "0 to 1.5 eV": 0.43}, "shares_at_the_fermi_level_percent": {"Ni 3d": 46, "La 5d": 24, "Si 3p": 18, "La 4f": 2, "the rest": 10}, "states_at_the_fermi_level_per_eV_per_atom_of_its_element": {"La 5d": 0.87, "La 4f": 0.079, "Ni 3d": 0.55, "Si 3p": 0.33}}, "ground_state": {"method": "r²SCAN", "program": "our DFT code", "energy_above_hull_meV_per_atom": 29, "magnetic_order": "none"}, "notes_on_the_results": {"notes": ["Within 1.5 eV of the Fermi level the density of states, per eV and atom and averaged over about 0.1 eV, is highest (2.58) at −1.15 eV. It stays above half of that from −1.53 to −1.02 eV, which reaches beyond those 1.5 eV. Within 1.5 eV of the Fermi level it is lowest (0.32) at the upper end of that range."]}, "run_times": {"this_property": ["Our DFT code, r²SCAN single point with density of states (12 atoms, 300 k-points, 1,805-point k-mesh for the density of states): 14 s on 16 vCPUs (AMD EPYC)."]}}